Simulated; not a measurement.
{"formula": "AlSb", "space_group": "F-43m", "property": "a dopant's or impurity's charge states, levels and formation energy", "of": {"defect": "Ge on Al's site"}, "series": ["Guests on Al's site in AlSb (F-43m)", "Ge on Al's site in different crystals"], "results": {"r²SCAN+rVV10": {"method": {"name": "r²SCAN+rVV10 supercell at one k-point, searched from several starting structures in PBEsol, corrected for its size, and set against HSE06's band edges, with the energies of the states that are stable or nearly so from a larger supercell of 128 atoms at four k-points", "program": "VASP 6.6.1 for the supercells and the alignment of the band edges, and our DFT code for the host's permittivities, gap in HSE06 and competing phases, with our own scripts for the search, the relaxations and the size correction", "known_error": "As it's run here, 16 levels of single donors were 0.12 eV from measured ones on average, or 39% of their mean depth. It gave no value for 4 more, which may be the harder ones. The tests of the method as it's run here weren't blind: the calculation, and our rules for which values count, were refined after results on those cases had been seen, though nothing was fitted to them. With earlier builds and no larger supercell, a blind test missed our pass mark on 20 donors, whose depths were 0.15 eV from measured ones on average (75% of the mean depth). Formation energies were checked only for 8 interstitial 3d metals in Si, and were 0.43 eV (16%) from measured ones on average, and mostly too low.", "formation_energies": "They are VASP's, all raised by 0.03 eV, which is our DFT code's difference from it on single points at a charge of +1, each with its own elements. That is because VASP's PAW files here are lighter."}, "values": {"host_band_gap_in_HSE06_eV": 1.76, "stable_charges": null, "transition_levels": [{"charges": "+1/0", "above_valence_band_eV": null, "below_conduction_band_eV": null}, {"charges": "0/-1", "above_valence_band_eV": null, "below_conduction_band_eV": null}], "formation_energy_with_fermi_level_at_valence_band_top_eV": {"+1": -0.17, "0": null, "-1": 2.62, "-2": 4.93}, "formation_energy_with_fermi_level_in_mid_gap_eV": null, "growth_for_these_energies": {"favours_the_defect": "most", "chemical_potentials_from_elements_at_0_K_eV": {"Ge": 0.0, "Al": -0.48}, "in_equilibrium_with": ["elemental Ge", "elemental Sb"]}, "unpaired_electrons": {"+1": 0, "0": 1, "-1": 0}}, "bader_charges": {"method": "Bader's partition of r²SCAN+rVV10's density in our DFT code, on VASP's structures and spins, in units of e. They are usually much smaller than formal charges.", "by_the_cell's_charge": {"+1": {"guest": 0.06, "atom_that_it_replaces": 1.84, "nearest_neighbours": [{"element": "Sb", "count": 4, "mean_charge": -1.26, "in_the_perfect_crystal": -1.84}]}, "−1": {"guest": 0.07, "atom_that_it_replaces": 1.84, "nearest_neighbours": [{"element": "Al", "count": 3, "mean_charge": 1.81, "in_the_perfect_crystal": 1.84}, {"element": "Sb", "count": 3, "mean_charge": -1.44, "in_the_perfect_crystal": -1.84}]}}}, "second_code": {"method": "Our DFT code repeated the stable states in r²SCAN+rVV10 as single points on VASP's structures and spins, with its own PAW files and its own energies of the elements. It then searched each for a lower electronic state, with the spin free and the atoms held. The structures, the band edges, any change in a larger supercell and any hydrogen-like estimate are taken from the first calculation, so those aren't checked. For a localised carrier only the closed shell at its structure was repeated, since its energy is taken from that.", "search_by_charge": {"+1": "It found no state more than 0.05 eV lower.", "−1": "It found no state more than 0.05 eV lower."}}}, "HSE06": {"method": {"name": "HSE06 supercell at one k-point, with the atoms relaxed from where r²SCAN+rVV10 left them after a search in PBEsol, and corrected for its size, with r²SCAN+rVV10's changes of energy in a larger supercell of 128 atoms at four k-points", "program": "Our DFT code, after the semilocal runs in VASP 6.6.1, with our own scripts for the search, the relaxations and the size correction", "known_error": "As it's run here, 19 levels of single donors were 0.10 eV from measured ones on average, or 32% of their mean depth. It gave no value for 1 more, which may be the harder ones. The tests of the method as it's run here weren't blind: the calculation, and our rules for which values count, were refined after results on those cases had been seen, though nothing was fitted to them. With an earlier build of VASP, no larger supercell and the atoms held, a blind test missed our pass mark on 20 donors, whose depths were 0.13 eV from measured ones on average (59% of the mean depth)."}, "values": {"host_band_gap_eV": 1.76, "stable_charges": [1, 0, -1], "transition_levels": [{"charges": "+1/0", "above_valence_band_eV": 1.19, "below_conduction_band_eV": 0.57}, {"charges": "0/-1", "above_valence_band_eV": 1.53, "below_conduction_band_eV": 0.22}], "capture_of_a_carrier": {"charge_before": 0, "captures": "hole", "zero_phonon_line_eV": 1.19, "relaxation_energy_eV": 0.16, "mean_phonon_energy_meV": 29, "huang_rhys_factor": 5.4, "classical_barrier_to_nonradiative_capture_eV": 1.7, "emission_peak_if_radiative_eV": 1.03, "emission_width_at_300_K_eV": 0.22}}}, "DD-RSH-CAM": {"method": {"name": "DD-RSH-CAM supercell at one k-point, with the atoms relaxed from where r²SCAN+rVV10 left them after a search in PBEsol, and corrected for its size, with r²SCAN+rVV10's changes of energy in a larger supercell of 128 atoms at four k-points", "program": "Our DFT code, after the semilocal runs in VASP 6.6.1, with our own scripts for the search, the relaxations and the size correction", "known_error": "As it's run here, 20 levels of single donors were 0.15 eV from measured ones on average, or 50% of their mean depth, and mostly too deep. The tests of the method as it's run here weren't blind: the calculation, and our rules for which values count, were refined after results on those cases had been seen, though nothing was fitted to them. With an earlier build of VASP, no larger supercell and the atoms held, a blind test missed our pass mark on 17 donors, whose depths were 0.19 eV from measured ones on average (79% of the mean depth)."}, "values": {"host_band_gap_eV": 1.79, "stable_charges": [1, 0, -1], "transition_levels": [{"charges": "+1/0", "above_valence_band_eV": 1.23, "below_conduction_band_eV": 0.56}, {"charges": "0/-1", "above_valence_band_eV": 1.54, "below_conduction_band_eV": 0.25}], "capture_of_a_carrier": {"charge_before": 0, "captures": "hole", "zero_phonon_line_eV": 1.23, "relaxation_energy_eV": 0.15, "mean_phonon_energy_meV": 29, "huang_rhys_factor": 5.2, "classical_barrier_to_nonradiative_capture_eV": 1.92, "emission_peak_if_radiative_eV": 1.08, "emission_width_at_300_K_eV": 0.22}}}}, "agreement": "The functionals HSE06 and DD-RSH-CAM agree that this defect can turn positive (a donor level) or negative (an acceptor level), and that it is stable at a charge of +1, 0 and −1. A level counts here however deep it is, and needn't dope the crystal. The defect has no settled list of charges in r²SCAN+rVV10. Of the levels that can be compared, (+1/0) differs most: HSE06 and DD-RSH-CAM put it 68% and 69% of the way up their gaps, and differ by 1% of the gap. Levels that aren't settled in r²SCAN+rVV10 are left out of this comparison, and may differ more. These results aren't independent: the hybrids start from r²SCAN+rVV10's structures and spins, or from each other's, and try no other charge, and r²SCAN+rVV10 takes HSE06's band edges.", "formation_energy_from_the_elements_in_mid_gap": {"about": "The guest comes from its element at 0 K, and any atom that it replaces returns to its own, so no compound limits their chemical potentials. The Fermi level is in the middle of HSE06's gap, and each method has its own lowest charge there. The elements have r²SCAN's structures and magnetic orders in each method, but for weak moments and moves worth under 0.05 eV, and any change that r²SCAN found in a larger supercell is added in each. Unless it's noted otherwise, the r²SCAN and rev-vdW-DF2 values are VASP's, shifted by our DFT code's difference from it on single points in r²SCAN. The HSE06 value comes from the same code and supercells as its levels, with no dispersion forces. The rev-vdW-DF2 value comes from single points in VASP on r²SCAN's structures and spins, at each charge within 0.5 eV of the lowest in r²SCAN. HSE06's and rev-vdW-DF2's formation energies haven't been checked against measurements.", "r²SCAN+rVV10": {"no_value": "It isn't settled in this method."}, "HSE06": {"program": "our DFT code", "charge": 1, "energy_eV": 1.28, "by_charge_with_fermi_level_at_valence_band_top_eV": {"+1": 0.4, "0": 1.59, "−1": 3.13}}, "rev-vdW-DF2": {"no_value": "It isn't settled in this method."}}, "explaining_quantities": {"about": "These are for the first supercell, and the charges that came out stable, except those whose energy is only an estimate. Each functional relaxes from the last one's structure, and stops once it's predicted to gain under 8 meV more (16 in r²SCAN, after its first step), so distances may be a few hundredths of an Å off its own minimum, or still the last one's. One k-point can split bonds that should be equal, by as much as 6% for a soft centre in a narrow gap, and so a splitting of that size doesn't show a real distortion. A guest's move off its site may be false too. Orbitals are Kohn–Sham ones at the supercell's one k-point, which misses the band edges, and count from that functional's own valence-band top with no correction for the cell's charge, so they aren't transition levels. The nearest atoms needn't all be bonded.", "host_band_edges_on_r²SCAN+rVV10's_structure_with_the_mean_potentials_aligned": {"r²SCAN+rVV10": {"valence_band_top_eV": 0.0, "conduction_band_bottom_eV": 1.42}, "HSE06": {"valence_band_top_eV": -0.26, "conduction_band_bottom_eV": 1.49}}, "host_static_permittivity_in_r²SCAN_principal_values": [11.5, 11.5, 11.5], "r²SCAN+rVV10": {"moments_and_shares": "within VASP's atomic spheres", "nearest_atoms_of_the_replaced_atom_Å": {"Sb": [2.67, 2.67, 2.67, 2.67]}, "by_charge": {"+1": {"is_settled": false, "no_atom_moved_in_this_functional": true, "nearest_atoms_Å": {"Sb": [2.68, 2.68, 2.69, 2.69]}, "guest_off_its_site_Å": 0.03, "largest_move_of_a_host_atom_Å": 0.05, "the_cell's_moment_μB": 0, "highest_filled_orbital": {"eV": -0.14, "percent_on_the_guest": 1}, "lowest_empty_orbital": {"eV": 1.06, "percent_on_the_guest": 30}}, "0": {"is_settled": false, "nearest_atoms_Å": {"Sb": [2.71, 2.71, 2.72, 2.72]}, "guest_off_its_site_Å": 0.04, "largest_move_of_a_host_atom_Å": 0.08, "percent_of_the_trapped_carrier_on_the_guest": 30}, "-1": {"is_settled": false, "nearest_atoms_Å": {"Sb": [2.72, 2.72, 2.73], "Al": [3.14, 3.14, 3.19]}, "guest_off_its_site_Å": 1.78, "largest_move_of_a_host_atom_Å": 0.44, "the_cell's_moment_μB": 0, "highest_filled_orbital": {"eV": 0.04, "percent_on_the_guest": 22}, "lowest_empty_orbital": {"eV": 1.68, "percent_on_the_guest": 24}}}}, "HSE06": {"moments_and_shares": "Hirshfeld's and Voronoi's, in our DFT code", "nearest_atoms_of_the_replaced_atom_Å": {"Sb": [2.67, 2.67, 2.67, 2.67]}, "by_charge": {"+1": {"no_atom_moved_in_this_functional": true, "nearest_atoms_Å": {"Sb": [2.68, 2.68, 2.69, 2.69]}, "guest_off_its_site_Å": 0.03, "largest_move_of_a_host_atom_Å": 0.05, "the_cell's_moment_μB": 0, "highest_filled_orbital": {"eV": -0.2, "percent_on_the_guest": 1}, "lowest_empty_orbital": {"eV": 1.46, "percent_on_the_guest": 15}}, "0": {"nearest_atoms_Å": {"Sb": [2.72, 2.72, 2.73, 2.73]}, "guest_off_its_site_Å": 0.05, "largest_move_of_a_host_atom_Å": 0.1, "the_cell's_moment_μB": 1, "moment_on_the_guest_μB": 0.14, "highest_filled_orbital": {"eV": 1.05, "percent_on_the_guest": 15}, "lowest_empty_orbital": {"eV": 1.62, "percent_on_the_guest": 15}}, "-1": {"nearest_atoms_Å": {"Sb": [2.7, 2.7, 2.71], "Al": [3.16, 3.16, 3.2]}, "guest_off_its_site_Å": 1.73, "largest_move_of_a_host_atom_Å": 0.46, "the_cell's_moment_μB": 0, "highest_filled_orbital": {"eV": 0.06, "percent_on_the_guest": 19}, "lowest_empty_orbital": {"eV": 2.02, "percent_on_the_guest": 12}}}}, "DD-RSH-CAM": {"moments_and_shares": "Hirshfeld's and Voronoi's, in our DFT code", "nearest_atoms_of_the_replaced_atom_Å": {"Sb": [2.67, 2.67, 2.67, 2.67]}, "by_charge": {"+1": {"no_atom_moved_in_this_functional": true, "nearest_atoms_Å": {"Sb": [2.68, 2.68, 2.69, 2.69]}, "guest_off_its_site_Å": 0.03, "largest_move_of_a_host_atom_Å": 0.05, "the_cell's_moment_μB": 0, "highest_filled_orbital": {"eV": -0.19, "percent_on_the_guest": 1}, "lowest_empty_orbital": {"eV": 1.55, "percent_on_the_guest": 15}}, "0": {"nearest_atoms_Å": {"Sb": [2.72, 2.72, 2.73, 2.73]}, "guest_off_its_site_Å": 0.06, "largest_move_of_a_host_atom_Å": 0.1, "the_cell's_moment_μB": 1, "moment_on_the_guest_μB": 0.15, "highest_filled_orbital": {"eV": 1.05, "percent_on_the_guest": 15}, "lowest_empty_orbital": {"eV": 1.71, "percent_on_the_guest": 14}}, "-1": {"nearest_atoms_Å": {"Sb": [2.7, 2.71, 2.71], "Al": [3.15, 3.15, 3.2]}, "guest_off_its_site_Å": 1.73, "largest_move_of_a_host_atom_Å": 0.49, "the_cell's_moment_μB": 0, "highest_filled_orbital": {"eV": 0.05, "percent_on_the_guest": 19}, "lowest_empty_orbital": {"eV": 2.06, "percent_on_the_guest": 10}}}}}, "structure": {"host": {"relaxed_in": "r²SCAN+rVV10", "relaxed_by": "our DFT code", "cell": {"a": 6.158}, "sites": [["Al", "4a", 0, 0, 0], ["Sb", "4c", 0.25, 0.25, 0.25]], "starting_structure": "a measured one from the Crystallography Open Database"}, "defect_in_r²SCAN+rVV10": {"supercell_vectors_Å": [[9.237, 0.0, -9.237], [0.0, 9.237, -9.237], [9.237, 9.237, 0.0]], "the_16_nearest_atoms_from_the_guest_by_charge_Å": {"+1, not settled": [["Sb", -1.54, -1.57, 1.53], ["Sb", 1.53, -1.57, -1.54], ["Sb", 1.56, 1.53, 1.56], ["Sb", -1.56, 1.53, -1.57], ["Al", 3.09, 3.07, -0.03], ["Al", -0.03, 3.07, 3.09], ["Al", -3.1, 3.06, 0.02], ["Al", 0.02, 3.06, -3.1], ["Al", -3.09, 0.0, 3.08], ["Al", 3.08, 0.0, -3.09], ["Al", 3.09, -0.06, 3.1], ["Al", 3.08, -3.11, 0.03], ["Al", -3.1, -0.07, -3.1], ["Al", 0.03, -3.11, 3.09], ["Al", -3.09, -3.11, -0.04], ["Al", -0.04, -3.12, -3.09]], "0, not settled": [["Sb", 1.55, 1.6, 1.55], ["Sb", -1.54, 1.62, -1.53], ["Sb", -1.58, -1.51, 1.61], ["Sb", 1.62, -1.51, -1.58], ["Al", 0.02, -3.04, -3.07], ["Al", -3.08, -3.04, 0.02], ["Al", -3.06, 0.03, -3.06], ["Al", 0.01, -3.04, 3.1], ["Al", 3.1, -3.04, 0.01], ["Al", 3.08, 0.02, 3.08], ["Al", 0.03, 3.12, -3.07], ["Al", -3.07, 3.12, 0.03], ["Al", -0.01, 3.11, 3.09], ["Al", 3.09, 3.11, -0.01], ["Al", 3.12, 0.05, -3.09], ["Al", -3.09, 0.05, 3.11]], "-1, not settled": [["Sb", -0.61, -0.52, 2.59], ["Sb", 2.6, -0.51, -0.61], ["Sb", -0.52, 2.62, -0.53], ["Al", -2.13, -2.06, 1.03], ["Al", 1.05, -2.05, -2.13], ["Al", -2.1, 1.14, -2.11], ["Sb", -0.52, -3.53, -0.53], ["Sb", -3.61, -0.45, -0.54], ["Sb", -0.52, -0.45, -3.61], ["Sb", 2.28, 2.39, 2.27], ["Al", 1.01, -2.02, 4.09], ["Al", 4.1, -2.02, 1.0], ["Al", -2.08, 1.09, 4.11], ["Al", -2.06, 4.14, 1.03], ["Al", 1.03, 4.14, -2.07], ["Al", 4.12, 1.09, -2.08]]}}}, "notes": {"on all the methods": ["Charges from +1 to −3 were calculated, in a supercell of 54 atoms whose images lie 13.1 Å apart. There, at one mean-value k-point, away from Γ, VASP relaxed 44 defect structures with PBEsol, and then, with r²SCAN+rVV10, the best at each charge that the defect held. A relaxation stops, often at its first step in the second functional, once it is predicted to gain under 4 meV more in the first or 8 meV in the second (16 after its first step), and that gain is counted. One that runs out of steps may have up to 50 meV left. The size correction (after Kumagai and Oba) uses a static permittivity of 11.5. Of the structures in PBEsol, 20 began from random distortions, at charges of +1, 0 and −1. Where PBEsol left other forms near the best there, the lowest few were relaxed in r²SCAN+rVV10 too. Last, six in PBEsol began from the best structure of a nearby charge. That stage found no clearly lower state that is counted. Since the first supercell's size can decide between close structures, one more of them, at a charge of −1, was relaxed in r²SCAN+rVV10 in a larger one too. No clearly lower state came of that.", "Only the nearest neighbours are listed, so longer bonds may be left out.", "Every value leaves out spin–orbit coupling, which in r²SCAN+rVV10 narrows the host's gap by 0.21 eV (14%).", "The host was relaxed with its symmetry kept. On a coarser k-mesh that both codes took, VASP's gap with the supercell's PAW files differs from our DFT code's in HSE06 by +0.052 eV (+3.0%), and in DD-RSH-CAM by +0.204 eV (+11.4%). The conduction-band bottom is set by our DFT code's gap, so depths below it from VASP's cells would change by as much against VASP's own.", "DD-RSH-CAM's share of exact exchange comes from the electronic permittivity in r²SCAN, and wasn't made self-consistent. Fitted to the screening in the random-phase approximation on r²SCAN's bands, its inverse range is 1.14 Å⁻¹.", "The search can still miss a lower structure. In 91 settled defects of a random sample, twelve further random starting structures at each charge that they held lowered the least energy at some Fermi level by over 0.1 eV in 11, in r²SCAN's first supercell. The median of those falls was 0.4 eV (17% of the gap), and the largest 1.9 eV. Counting unstable charges too, 27 of 424 states fell by over 0.1 eV. This record's values include no such further random structures.", "To scale any error here, 0.1 eV is 5.7% of this crystal's gap in HSE06. The tests and other runs of ours that the methods' notes cite mostly used earlier builds of the programs."], "on r²SCAN+rVV10": ["Aligned by the mean electrostatic potential, HSE06's valence-band top lies 0.26 eV below r²SCAN+rVV10's, and its conduction-band bottom 0.07 eV above r²SCAN+rVV10's, whose gap is 1.42 eV with the supercell's settings. Unless it is said below, a deep level stays put while those edges move, so its depth changes by that edge's shift.", "With r²SCAN+rVV10, VASP also relaxed the states that are stable or nearly so in a larger supercell, of 128 atoms whose images lie 17.4 Å apart, and corrected them likewise. That changed their energies by −0.01 eV at +1, +0.03 eV at 0, +0.03 eV at 0 with the electron trapped and +0.07 eV at −1. In that cell they and the perfect crystal were last relaxed with four k-points in place of one, which by itself changed their energies by up to 0.02 eV, except that a state with a trapped or a widely spread carrier kept one, and takes that change from a state without it. The results include those changes, while the structures and the relaxation that follows a capture are the first cell's. Any other charge takes the change of the nearest one that was repeated without a trapped carrier. Counting from the valence-band top, the first cell alone gave (+1/0) at 1.00 eV; (0/−1) unsettled at 1.70 eV. Not all of that is settled.", "The charges' crossing (+1/−1) lies 1.39 eV above the valence-band top.", "At a charge of +1, it has 4 Sb at 2.68 Å, where Al had 4 Sb at 2.67 Å. At a charge of −1, it has 3 Sb at 2.72 Å and 3 Al at 3.14 to 3.19 Å, where Al had 4 Sb at 2.67 Å (of which 1 Sb is now 4.01 Å away), and lies 1.8 Å off the site. At a charge of 0 the defect has the localised electron. 30% of its orbital is on one Ge, with 48% in all on four Sb nearby. The Ge's 4 bonds to Sb, of 2.68 Å, lengthen by 0.03 Å.", "The following capture's numbers are only for information, and aren't settled, since the energy of one of its two charges isn't. At a charge of 0 the defect can capture a hole from the valence-band top, which frees 1.05 eV. The atoms then move, by 2.0 amu^½ Å in mass-weighted distance, and give 0.13 eV to phonons, so the emission peaks at 0.92 eV. Of that relaxation, 0.02 eV is the correction for the cell's size, mostly for the ions' polarisation beyond it. The motion and its forces are only those within the cell. By the forces that set off that motion, the phonons' mean energy is 31 meV, and so the Huang–Rhys factor is 4.2. That makes the band 0.15 eV wide at half its height in the cold, and 0.20 eV at 300 K. The two states' parabolas cross 1.6 eV up, which is the classical barrier to capture without light. Any error in HSE06's gap passes into these energies.", "At a charge of 0 the electron is loosely trapped. In our tests such ones came out up to 1.1 eV deeper than in HSE06, so that charge's energy and levels aren't settled. That charge may be the lowest in mid-gap, so the energy there isn't settled.", "These numbers aren't settled, and are only for information. The charges that came out stable are +1, 0 and −1. With the Fermi level at the valence-band top, the formation energy came out at 0.88 eV at a charge of 0. A localised carrier's energy is from an orbital of the distorted cell without it, and moves with its band edge from r²SCAN to HSE06. Counted from the valence-band top, the runs put the level (+1/0) at 1.05 eV and the level (0/−1) at 1.74 eV. In mid-gap the formation energy came out at 0.71 eV.", "With the Fermi level at the valence-band top, the formation energy is 7.46 eV at a charge of −3. By these runs that charge is never stable, and in a larger cell the defect may not keep it.", "With the Fermi level less than 0.17 eV above the valence-band top its energy is below zero, so it would form until it had pushed the Fermi level back.", "At a charge of −2, where it isn't stable, the last carriers may be the band's own, which only so small a cell holds near the defect.", "The chemical potentials rest on energies at 0 K in r²SCAN+rVV10, by our DFT code, of the elements, the host and any competing phases, each relaxed within its symmetry and searched for lower magnetic states in small cells. Those phases were picked from lists of known and predicted crystals by earlier calculations and learned potentials' estimates, so one may have been missed. Unmeasured cells that seem to be only the host with a little of the guest weren't counted."], "on HSE06": ["Our DFT code then relaxed the perfect cell and six of the defect's structures in HSE06, on the same lattice but without dispersion forces. The perfect cell's atoms hardly moved. The valence-band top is the perfect cell's highest level, moved by HSE06's step from its k-point to the true top, and the gap of 1.8 eV is HSE06's by our DFT code.", "At each structure's end our DFT code searched for a lower electronic state, with the net spin free. The atoms were held in that search, so it can miss a state that is lower only once they have moved. For the states that count it found none more than 0.03 eV lower.", "With r²SCAN+rVV10, VASP also relaxed the states that are stable or nearly so in a larger supercell, of 128 atoms whose images lie 17.4 Å apart, and corrected them likewise. That changed their energies by −0.01 eV at +1, +0.03 eV at 0 and +0.07 eV at −1. In that cell they and the perfect crystal were last relaxed with four k-points in place of one, which by itself changed their energies by up to 0.02 eV, except that a state with a trapped or a widely spread carrier kept one, and takes that change from a state without it. HSE06 wasn't run in that cell, and its energies at those charges are given the same changes. Any other charge takes the change of the nearest one that was repeated without a trapped carrier. Where its own electron is spread and not trapped, that state takes the change of the one without it.", "As the Fermi level rises through the gap, the defect's charge goes from +1 to 0, then −1. (+1/0) lies 1.19 eV above the valence-band top and 0.57 eV below the conduction-band bottom. (0/−1) lies 1.53 eV above the valence-band top and 0.22 eV below the conduction-band bottom.", "Counting from the valence-band top, the study from r²SCAN+rVV10's energies, in the same gap, has (+1/0) at 1.05 eV; (0/−1) unsettled at 1.74 eV. That study's energy at a charge of 0 isn't plain r²SCAN's, whose self-interaction tends to spread a carrier. The trapped electron's energy is taken from its orbital, as calculated in the same structure without that carrier. Not all of that study's levels are settled.", "At a charge of +1, it has 4 Sb at 2.68 Å, where Al had 4 Sb at 2.67 Å. At a charge of 0, with one unpaired electron and 63% of the atoms' spin on four Sb and one Ge, it has 4 Sb at 2.72 Å, where Al had 4 Sb at 2.67 Å. At a charge of −1, it has 3 Sb at 2.70 Å and 3 Al at 3.16 to 3.20 Å, where Al had 4 Sb at 2.67 Å (of which 1 Sb is now 3.94 Å away), and lies 1.7 Å off the site.", "The defect's own relaxation in HSE06 gained 0.00 eV at +1, 0.00 eV at 0, 0.01 eV at −1, 0.01 eV at −2 and 0.01 eV at −3. With self-interaction taken out, the study in r²SCAN traps an electron 0.71 eV from the conduction-band bottom, at a charge of 0. Methods can differ by half an eV or more on such a carrier, even on one structure.", "At a charge of 0 the defect can capture a hole from the valence-band top, which frees 1.19 eV. The atoms then move, by 2.2 amu^½ Å in mass-weighted distance, and give 0.16 eV to phonons, so the emission peaks at 1.03 eV. By the forces that set off that motion, the phonons' mean energy is 29 meV, and so the Huang–Rhys factor is 5.4. That makes the band 0.16 eV wide at half its height in the cold, and 0.22 eV at 300 K. The two states' parabolas cross 1.7 eV up, which is the classical barrier to capture without light. Any error in HSE06's gap passes into these energies. Stiff modes rule the phonons' mean energy, so the Huang–Rhys factor is a lower bound. This hybrid's light, as it's calculated here, wasn't checked against measurement. This capture's relaxation rests on one k-point in the first supercell, and has no usable check on more. "], "on DD-RSH-CAM": ["Our DFT code then relaxed the perfect cell and six of the defect's structures in DD-RSH-CAM, on the same lattice but without dispersion forces. The perfect cell's atoms hardly moved. The valence-band top is the perfect cell's highest level, moved by DD-RSH-CAM's step from its k-point to the true top, and the gap of 1.8 eV is DD-RSH-CAM's by our DFT code. DD-RSH-CAM's share of exact exchange falls from 100% at short range to 10% at long range, which is the inverse of the crystal's electronic permittivity, and is half way between at 0.4 Å.", "At each structure's end our DFT code searched for a lower electronic state, with the net spin free. The atoms were held in that search, so it can miss a state that is lower only once they have moved. For the states that count it found none more than 0.03 eV lower.", "With r²SCAN+rVV10, VASP also relaxed the states that are stable or nearly so in a larger supercell, of 128 atoms whose images lie 17.4 Å apart, and corrected them likewise. That changed their energies by −0.01 eV at +1, +0.03 eV at 0 and +0.07 eV at −1. In that cell they and the perfect crystal were last relaxed with four k-points in place of one, which by itself changed their energies by up to 0.02 eV, except that a state with a trapped or a widely spread carrier kept one, and takes that change from a state without it. DD-RSH-CAM wasn't run in that cell, and its energies at those charges are given the same changes. Any other charge takes the change of the nearest one that was repeated without a trapped carrier. Where its own electron is spread and not trapped, that state takes the change of the one without it.", "As the Fermi level rises through the gap, the defect's charge goes from +1 to 0, then −1. (+1/0) lies 1.23 eV above the valence-band top and 0.56 eV below the conduction-band bottom. (0/−1) lies 1.54 eV above the valence-band top and 0.25 eV below the conduction-band bottom.", "Counting from the valence-band top, the study from r²SCAN+rVV10's energies, in HSE06's gap of 1.8 eV, has (+1/0) at 1.05 eV; (0/−1) unsettled at 1.74 eV. That puts (+1/0) 0.71 eV below HSE06's conduction-band bottom. That study's energy at a charge of 0 isn't plain r²SCAN's, whose self-interaction tends to spread a carrier. The trapped electron's energy is taken from its orbital, as calculated in the same structure without that carrier. Not all of that study's levels are settled.", "At a charge of +1, it has 4 Sb at 2.68 Å, where Al had 4 Sb at 2.67 Å. At a charge of 0, with one unpaired electron and 62% of the atoms' spin on one Ge and four Sb, it has 4 Sb at 2.72 Å, where Al had 4 Sb at 2.67 Å. At a charge of −1, it has 3 Sb at 2.71 Å and 3 Al at 3.15 to 3.20 Å, where Al had 4 Sb at 2.67 Å (of which 1 Sb is now 3.92 Å away), and lies 1.7 Å off the site.", "The defect's own relaxation in DD-RSH-CAM gained 0.00 eV at +1, 0.00 eV at 0, 0.01 eV at −1, 0.01 eV at −2 and 0.01 eV at −3. With self-interaction taken out, the study in r²SCAN traps an electron 0.71 eV from the conduction-band bottom, at a charge of 0. Methods can differ by half an eV or more on such a carrier, even on one structure.", "At a charge of 0 the defect can capture a hole from the valence-band top, which frees 1.23 eV. The atoms then move, by 2.3 amu^½ Å in mass-weighted distance, and give 0.15 eV to phonons, so the emission peaks at 1.08 eV. By the forces that set off that motion, the phonons' mean energy is 29 meV, and so the Huang–Rhys factor is 5.2. That makes the band 0.16 eV wide at half its height in the cold, and 0.22 eV at 300 K. The two states' parabolas cross 1.9 eV up, which is the classical barrier to capture without light. Any error in DD-RSH-CAM's gap passes into these energies. Stiff modes rule the phonons' mean energy, so the Huang–Rhys factor is a lower bound. This hybrid's light, as it's calculated here, wasn't checked against measurement. This capture's relaxation rests on one k-point in the first supercell, and has no usable check on more. "]}, "run_times": ["HSE06 single point, with a search for lower states, in our DFT code (54 atoms): 125 s on 8 vCPUs (AMD EPYC).", "HSE06 relaxation, with a search for lower states, in our DFT code (54 atoms): 87 s on 8 vCPUs (AMD EPYC).", "HSE06 band edges of the host in our DFT code (2 atoms): 5 s on 16 vCPUs (AMD EPYC).", "HSE06 relaxation, with a search for lower states, in our DFT code, 6 runs (54 atoms): 10 to 25 s each on one H200.", "DD-RSH-CAM single point, with a search for lower states, in our DFT code (54 atoms): 146 s on 8 vCPUs (AMD EPYC).", "DD-RSH-CAM relaxation, with a search for lower states, in our DFT code (54 atoms): 109 s on 8 vCPUs (AMD EPYC).", "DD-RSH-CAM band edges of the host in our DFT code (2 atoms): 6 s on 16 vCPUs (AMD EPYC).", "DD-RSH-CAM relaxation, with a search for lower states, in our DFT code, 6 runs (54 atoms): 16 to 34 s each on one H200.", "HSE06 single point, with a search for lower states, in our DFT code (54 atoms): 11 s on one H200.", "DD-RSH-CAM single point, with a search for lower states, in our DFT code (54 atoms): 10 s on one H200.", "HSE06 single point of a reference in our DFT code, 2 runs (1 to 2 atoms): 11 to 16 s each on 8 vCPUs (AMD EPYC).", "r²SCAN+rVV10 single point, with a search for lower states, in our DFT code, 4 runs (54 atoms): 32 to 103 s each on 8 vCPUs (AMD EPYC, Intel Xeon).", "r²SCAN+rVV10 single point of a reference in our DFT code, 2 runs (1 to 2 atoms): 4 to 5 s each on 8 vCPUs (AMD EPYC, Intel Xeon)."]}